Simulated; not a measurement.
{"formula": "KAsO2", "space_group": "Pbcm", "property": "band gap under pressure", "method": {"name": "r²SCAN, from cells of slightly less and more volume with the shape and atoms relaxed, at 0 K", "program": "dft", "known_error": "In our tests of r²SCAN on nine mostly stiff crystals without moments, the gap's dE/d ln V was on average 1.0 eV from the measured one and its dE/dP 7 meV per GPa, though a soft crystal's error per GPa can be many times that."}, "notes": ["The remaining notes are on the crystal's structure and ground state.", "The gap in r²SCAN is typically 20 to 30% too narrow, by our tests."], "caution": "Some of these results are doubtful; see the notes after them.", "values": {"gap_slope_with_pressure_meV_per_GPa": -117, "gap_slope_with_log_volume_eV": 2.5, "least_direct_gap_slope_with_log_volume_eV": null, "hydrostatic_bulk_modulus_GPa": 21.5}, "structure": {"cell": {"a": 7.189, "b": 7.434, "c": 5.393}, "sites": [["K", "4d", 0.1351, 0.0947, 0.25], ["As", "4d", 0.3535, 0.6245, 0.25], ["O", "4c", 0.765, 0.25, 0], ["O", "4d", 0.2133, 0.4423, 0.25]], "relaxed_in": "r²SCAN", "starting_structure": "a measured one from the Crystallography Open Database"}, "ground_state": {"method": "r²SCAN", "program": "dft", "energy_above_hull_meV_per_atom": 0, "band_gap_eV": 4.25, "magnetic_order": "none"}, "notes_on_the_results": {"notes": ["With 2% less and more volume (steps of 0.02 in ln V), and the shape and atoms relaxed, the pressure changes by +0.47 and −0.39 GPa, which is a bulk modulus of 21.5 GPa. Each 1% of volume changes a by 0.65%, b by 0.22% and c by 0.14%.", "The r²SCAN gap changes by −51 meV when squeezed and by +49 meV when stretched, so dE/d ln V is 2.50 eV and dE/dP is −116.6 meV per GPa.", "The least direct gap changes by −35 meV when squeezed and by +19 meV when stretched. Those make no single slope. The squeezed side alone gives a dE/d ln V of 1.74 eV and the stretched side 0.97, and neither counts as a result."]}, "run_times": {"this_property": ["r²SCAN relaxation in a fixed cell, 8 runs (16 atoms, 144 k-points): from 10 s (1 step) to 26 s (6 steps) on 16 vCPUs (AMD EPYC), summing to 2.2 min.", "r²SCAN single point with band energies, 3 runs (16 atoms, bands at 49 k-points): from 8 s (54 k-points) to 9 s (36 k-points) on 16 vCPUs (AMD EPYC), summing to 25 s.", "Together these used 43 vCPU-minutes."]}}